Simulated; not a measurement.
{"formula": "TiNbGaN", "space_group": "P-6m2", "property": "relaxed structure and formation energy", "method": {"name": "r²SCAN", "program": "dft", "known_error": "On compounds other than oxides and halides in our tests, it missed measured formation enthalpies by 0.06 eV per atom and volumes by 1.6% on average. Its competing phases and elements may have used any of our builds. Put on one zero, their energies agreed within 0.13 meV per atom in nine of ten, but about one magnetic run in fifty ended in another state."}, "notes": ["A learned potential took the relaxation's first steps, and DFT finished it. No distortion of lower symmetry was looked for, except any that an order of spins or orbitals brings, so the crystal may be unstable against one.", "The hull is built from a list of measured and predicted phases of these elements, in the same method. Most of those were relaxed by a learned potential and then loosely by DFT, which in a few left the potential's cell as it was.", "In our tests the cohesive energies of 22 transition metals missed by 0.4 eV per atom on average, and a compound carries its elements' errors in proportion.", "The states at the Fermi level are averaged over about 0.1 eV.", "A label such as Ga1 counts that element's sites, in the structure's order.", "Our list of phases has no other structure of this formula, so none was compared."], "structure": {"cell": {"a": 3.026, "c": 13.565}, "sites": [["Ti", "2g", 0, 0, 0.3415], ["Nb", "2h", "1/3", "2/3", 0.1631], ["Ga", "1a", 0, 0, 0], ["Ga", "1d", "1/3", "2/3", 0.5], ["N", "2i", "2/3", "1/3", 0.2611]], "relaxed_in": "r²SCAN", "before_relaxation": {"source": "a calculated one from the Open Quantum Materials Database", "space_group": "P-6m2", "cell": {"a": 3.053, "c": 13.561}, "sites": [["Ti", "2g", 0, 0, 0.3405], ["Nb", "2h", "1/3", "2/3", 0.1631], ["Ga", "1a", 0, 0, 0], ["Ga", "1d", "1/3", "2/3", 0.5], ["N", "2i", "2/3", "1/3", 0.2598]]}}, "values": {"formation_energy_eV_per_atom": -1.073, "energy_above_hull_meV_per_atom": 110, "cohesive_energy_eV_per_atom": 5.76, "band_gap_eV": 0.0, "states_at_fermi_level_per_eV_per_atom": 0.57, "unenhanced_sommerfeld_coefficient_mJ_per_K2_per_mol_of_atoms": 1.35, "density_g_per_cm3": 6.93, "volume_Å3_per_atom": 13.44, "magnetic_order": "none", "dimensions_of_bonding": 3, "is_polar": false, "nearest_neighbours_Å": {"Ti–N": 2.06, "Nb–N": 2.2, "Ti–Ga": 2.77, "Nb–Ga": 2.82}, "neighbours": {"Ti": "3 N at 2.06 Å, 3 Ga at 2.77 Å, 3 Nb at 2.98 Å and 6 Ti at 3.03 Å", "Nb": "3 N at 2.20 Å, 3 Ga at 2.82 Å, 3 Ti at 2.98 Å and 6 Nb at 3.03 Å", "Ga1": "6 Nb at 2.82 Å and 6 Ga at 3.03 Å [anticuboctahedron]", "Ga2": "6 Ti at 2.77 Å and 6 Ga at 3.03 Å [anticuboctahedron]", "N": "3 Ti at 2.06 Å and 3 Nb at 2.20 Å [NTi₃Nb₃ octahedron, angles 87 to 95°]"}, "lowest_mixture_of_other_formulas": [{"formula": "TiN", "space_group": "Fm-3m", "share_of_atoms": 0.5, "formation_energy_eV_per_atom": -1.943, "structure_is_from": "the Materials Project"}, {"formula": "Nb3Ga2", "space_group": "P4/mbm", "share_of_atoms": 0.312, "formation_energy_eV_per_atom": -0.449, "structure_is_from": "the Materials Project"}, {"formula": "NbGa2", "space_group": "Pnma", "share_of_atoms": 0.188, "formation_energy_eV_per_atom": -0.378, "structure_is_by_analogy": true}], "energy_above_that_mixture_meV_per_atom": 110}, "notes_on_the_results": {"notes": ["Through its 3 N, Ti shares edges with 3 Nb, and corners with 6 Ti (Ti–N–Ti 95°) and 3 Nb. Through its 3 N, Nb shares edges with 3 Ti, and corners with 3 Ti and 6 Nb (Nb–N–Nb 87°). That count leaves out Ga.", "The formation energy is relative to ω-Ti (lower in r²SCAN than its usual form), bcc Nb, α-Ga and N₂ molecules.", "No lower state came from starting with parallel or opposed spins."]}, "run_times": {"relaxation_and_ground_state": ["The learned potential PET-MAD, first guess at the structure, which DFT may not use (8 atoms): 12 s on 4 vCPUs (Intel Xeon).", "r²SCAN single point, 9 runs: from 8 s (8 atoms, 432 k-points, light settings) to 39 s (16 atoms, 288 k-points, spin-polarised, light settings) on 4 vCPUs (AMD EPYC), summing to 2.6 min.", "r²SCAN single point, 2 runs (16 atoms, 288 k-points, spin-polarised, light settings): 17 to 22 s each on 16 vCPUs (AMD EPYC).", "r²SCAN relaxation (8 atoms, 432 k-points, 6 steps): 21 s on 4 vCPUs (AMD EPYC).", "r²SCAN single point with band energies (8 atoms, 507 k-points, bands at 174 k-points): 23 s on 4 vCPUs (AMD EPYC).", "Together these used 25 vCPU-minutes."]}}